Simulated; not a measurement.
{"material": "amorphous Hf₀.₉Al₀.₁O₁.₉₅ on monolayer WSe₂", "family": "amorphous insulators on monolayer channels", "design": {"channel": "WSe2", "host": "Hf", "guest": "Al", "share": 0.1, "nitrogen": 0}, "what": "band alignment of amorphous Hf₀.₉Al₀.₁O₁.₉₅ and monolayer WSe₂, as the mean of 16 stacks", "method": "A stack is periodic, with one perfect trigonal prismatic sheet of 12 formula units between the two faces of a film of the insulator. The film was melted and quenched alone by the learned potential PET-MAD, with every mass set to 25 u, and four hydrogens on each face, which extra anions balance (two H₂O in an oxide). Restraints kept it within 21 Å, the anions apart, and each hydrogen on an anion near its face. That potential, with D3's dispersion, laid the sheet on the film and set the stack's height. Then r²SCAN+rVV10 relaxed its atoms for up to about eight steps at Γ, and r²SCAN at one other k-point lined up the sheet and the film's middle by the potentials at their atoms. The insulator's edges are medians over 6 cells of the glass alone, which PET-MAD quenched and r²SCAN relaxed. They are from PBE0 with 1/ε∞ of exact exchange, in one snapshot of PET-MAD's zero-point and 300 K vibrations. The sheet is cut from the 2H crystal, as r²SCAN+rVV10 relaxes that. Its edges are the free sheet's in HSE06, each moved as spin–orbit coupling moves r²SCAN's. The code is our DFT code, but for the crystal, the spin–orbit shifts and the glass's ε∞, which are VASP's. The optical permittivity is from r²SCAN in VASP.", "check_against_measurements": {"summary": "This method failed its check, against 20 barriers for holes by photoemission on MoS₂ and WS₂ of one or more layers. A change of insulator was 1.31 eV off (root mean square), where 0.5 was allowed and predicting no change gives 1.28. The values were 1.0 eV off, and the worst, one each of TiO₂ and ZnO, 2.5 eV. Three changes of channel on silica were 0.95 eV off, against 0.57. Six conduction edges by internal photoemission were from 0.4 eV too low to 1.4 eV too high. These figures are from before hydrogen was tethered to the anions in the melt. The channel's gap, which the barrier for electrons subtracts, is unchecked, as are the density, the permittivity and the bonds.", "properties": {}}, "caveats": ["The barriers rest on the dipoles of the film's faces, which the potential and the assumed amount of hydrogen set, and the standard errors leave that out. The potential feels no long-range field, and nothing keeps a film unpolarised. So a stack's barriers are for the film's middle, between faces whose own can differ by 2 eV. An insulator that is grown on a sheet may meet it quite differently, and its screening of the sheet's gap isn't included.", "A stack has a gap if r²SCAN gives it over 0.3 eV at its one k-point. The others are averaged in, and the mean is unsound if they are the majority.", "By our own rule, a cell is partly crystallised if its cations' strongest Bragg peak is over half a perfect crystal's. Glassy ones have 0.15 to 0.4 of it, and some lie between.", "The hybrid's gaps of these glasses can miss those of real films by about 2 eV either way. Silica's is 9.9 eV against a measured 8.9 (Afanas'ev and Stesmans, 2000).", "The quick quench leaves defects in some films, such as molecules of water, or silicon with under four anions."], "percent_of_stacks_with_a_gap": 100.0, "channel_gap_ev": 1.763, "values": {"electron_barrier_ev": 1.352, "hole_barrier_ev": 2.952, "insulator_gap_ev": 6.067, "density_g_cm3": 8.418, "optical_permittivity": 3.997}, "standard_errors_of_sampling": {"electron_barrier_ev": 0.107, "hole_barrier_ev": 0.084, "insulator_gap_ev": 0.07, "density_g_cm3": 0.111, "optical_permittivity": 0.056}, "standard_deviation_between_stacks_ev": 0.314, "with_the_glass_edges_from": {"r2scan": {"electron_barrier_ev": 0.886, "hole_barrier_ev": 2.026}, "hse06": {"electron_barrier_ev": 1.272, "hole_barrier_ev": 2.734}, "dielectric_dependent_pbe0_at_rest": {"electron_barrier_ev": 1.641, "hole_barrier_ev": 3.149}}, "partly_crystallised_but_counted_with_the_rest": {"stacks": "0 of 16", "cells_of_the_glass": "0 of 6"}, "estimate_for_four_sheets": {"how": "No such stack was calculated. Four free sheets' edges are placed by the potentials at their outermost sheet's atoms, in the monolayer's line-up. They are from a 6×6 k-mesh, which can widen the gap by about 0.1 eV.", "electron_barrier_ev": 1.468, "hole_barrier_ev": 3.009, "channel_gap_ev": 1.59}, "definitions": "The barrier for holes is the channel's valence edge less the insulator's, and that for electrons is the insulator's conduction edge less the channel's. By our own rule, the glass's valence edge passes over one filled level for every 20 anions, which in oxides usually puts it 0.2 to 0.7 eV under the highest, and with nitrogen can put it further. Its conduction edge passes over up to as many empty levels that are spread over fewer than ten atoms.", "run_times": ["r²SCAN and HSE06 on the channel in our DFT code, 2 runs (3 to 12 atoms): 24 to 45 s each on 16 vCPUs (AMD EPYC, Intel Xeon).", "melt, quench and vibrations of the glass with PET-MAD, 6 runs (103 atoms): 2,058 to 2,235 s each on 4 vCPUs (AMD EPYC).", "r²SCAN relaxation of the glass in our DFT code, 6 runs (103 atoms): 117 to 565 s each on 16 vCPUs (AMD EPYC, Intel Xeon).", "levels of the glass in our DFT code, once with HSE06 and twice with dielectric-dependent PBE0, 6 runs (103 atoms): 446 to 1,844 s each on 16 vCPUs (AMD EPYC, Intel Xeon).", "melt and quench of the film with PET-MAD, 16 runs (130 atoms): 1,021 to 3,167 s each on 4 vCPUs (AMD EPYC, Intel Xeon).", "relaxation of the sheet on the film with PET-MAD and D3, 16 runs (166 atoms): 396 to 770 s each on 4 vCPUs (AMD EPYC, Intel Xeon).", "r²SCAN+rVV10 relaxation of the stack in our DFT code, 16 runs (166 atoms): 118 to 363 s each on 16 vCPUs (AMD EPYC, Intel Xeon)."]}